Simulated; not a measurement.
{"formula": "BiZnCoO5", "space_group": "P2_1/c", "property": "Bader charges", "method": {"name": "r²SCAN+U (U = 2.3 eV on Co), with Bader's analysis of the density", "program": "our DFT code", "known_error": "In our tests on over 100 crystals, our DFT code's and VASP's mean charges of an element differed by 0.01 e in the median, and by about 0.3 e at most, in perchlorates, where our DFT code's match a calculation with all the electrons."}, "notes": ["Sites are numbered by element in the order of the structure's list, and are given only where an element's atoms differ by 0.05 e or more.", "A Bader charge is not an oxidation state: in a salt it's usually smaller, and in an alloy it also counts how the atoms share the space.", "Our own script averages the atoms' charges, and gives any maximum of the density on a bond between two like atoms of a non-metal or metalloid to those atoms.", "The values leave out spin–orbit coupling.", "The remaining notes are on the crystal's structure and ground state.", "In our tests on oxides, the gap in r²SCAN with a U missed measured ones by 0.5 eV on average, and was about as often too wide as too narrow.", "r²SCAN+U can choose the wrong magnetic order, or give one to a crystal that really has none."], "caution": "The crystal's structure or ground state is in some doubt; see the notes after the results.", "values": {"mean_charges_e": {"Bi": 2.56, "Zn": 1.39, "Co": 1.71, "O": -1.13}, "charges_of_unlike_sites_e": {"O1": -1.12, "O2": -1.13, "O3": -1.17, "O4": -1.14, "O5": -1.12}, "mean_basin_volumes_Å3": {"Bi": 13.8, "Zn": 10.7, "Co": 9.2, "O": 15.0}}, "structure": {"cell": {"a": 5.097, "b": 10.492, "c": 8.359, "beta": 102.65}, "sites": [["Bi", "4e", 0.0368, 0.0997, 0.1574], ["Zn", "4e", 0.4824, 0.1329, 0.8517], ["Co", "4e", 0.1045, 0.6181, 0.9249], ["O", "4e", 0.113, 0.5597, 0.1326], ["O", "4e", 0.2018, 0.2177, 0.6908], ["O", "4e", 0.2244, 0.0484, 0.9628], ["O", "4e", 0.2755, 0.7188, 0.4692], ["O", "4e", 0.2996, 0.5454, 0.7825]], "relaxed_in": "r²SCAN+U (U = 2.3 eV on Co)", "starting_structure": "a calculated one from the Materials Project"}, "ground_state": {"method": "r²SCAN+U", "program": "our DFT code", "energy_above_hull_meV_per_atom": 152, "magnetic_order": "antiferromagnetic", "kind_of_order_is_decided_in_this_method": false}, "notes_on_the_results": {"notes": ["The remaining notes are on the crystal's structure and ground state.", "The crystal's relaxation moved far from the starting structure."]}, "run_times": {"this_property": ["Our DFT code, r²SCAN+U single point with Bader charges (32 atoms, 108 k-points, spin-polarised): 94 s on 16 vCPUs (AMD EPYC)."]}}